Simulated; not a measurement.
{"formula": "Cu14InGa", "space_group": "P4/mmm", "property": "electric field gradients and quadrupole couplings", "method": {"name": "r²SCAN", "program": "dft", "known_error": "In our tests on 74 crystals, 83 quadrupole couplings of various elements lay typically 10% from the measured ones, and within 25% four times in five, though small ones can be far off."}, "notes": ["Spin–orbit coupling is left out, which can move the gradients at and beside In. In our tests it moved some heavy elements' by next to nothing, and Bi's in Bi₂Se₃ by over half."], "caution": "Some of these results are doubtful; see the notes after them.", "values": {"sites": null}, "structure": {"cell": {"a": 5.233, "c": 7.144}, "sites": [["Cu", "1a", 0, 0, 0], ["Cu", "1c", 0.5, 0.5, 0], ["Cu", "2e", 0, 0.5, 0.5], ["Cu", "2f", 0, 0.5, 0], ["Cu", "8r", 0.2548, 0.2548, 0.2387], ["In", "1b", 0, 0, 0.5], ["Ga", "1d", 0.5, 0.5, 0.5]], "relaxed_in": "r²SCAN", "starting_structure": "a calculated one from the Alexandria database"}, "ground_state": {"method": "r²SCAN", "program": "dft", "energy_above_hull_meV_per_atom": 29, "magnetic_order": "none"}, "notes_on_the_results": {"notes": ["The gradients are for atoms at rest. Vzz is the tensor's principal value of largest size, in 10²¹ V/m², and η its asymmetry. C_Q is the size of eQVzz/h, for ⁶³Cu, which has spin 3/2 and Q = −220 mb (Stone, IAEA, INDC(NDS)-0833, 2021). A site's number counts its element's sites in the structure's order. None is given as a value, since a gradient at Cu didn't settle.", "At Cu1, Vzz = +0.82 along c and η = 0, so ⁶³Cu has C_Q = 4.35 MHz and its NQR line at 2.18 MHz. A coarser mesh of k-points changes it by 9%.", "At Cu2, Vzz = +0.40 along c and η = 0, so ⁶³Cu has C_Q = 2.12 MHz and its NQR line at 1.06 MHz. A coarser mesh of k-points changes it by 18%.", "At Cu3, Vzz = −2.55 along c and η = 0.04, so ⁶³Cu has C_Q = 13.6 MHz and its NQR line at 6.78 MHz.", "The gradient at Cu4 didn't settle, since its Vzz of about +0.29 changes by 0.08 on a coarser mesh of k-points.", "At Cu5, Vzz = −1.53 at right angles to c and η = 0.22, so ⁶³Cu has C_Q = 8.12 MHz and its NQR line at 4.09 MHz.", "By Löwdin's projections, Cu1's d orbitals hold 9.80 electrons, and dxy + dx²−y² − (dxz + dyz)/2 − dz² is 0.00, with z along the axis of Vzz; Cu3's d orbitals hold 9.77 electrons, and dxy + dx²−y² − (dxz + dyz)/2 − dz² is −0.04, with z along the axis of Vzz; Cu5's d orbitals hold 9.78 electrons, and dxy + dx²−y² − (dxz + dyz)/2 − dz² is −0.02, with z along the axis of Vzz. These counts move charge from anions to cations, so they compare only between sites with like neighbours, and to about 0.03 electron. A positive imbalance makes Vzz more positive, but uneven p orbitals, which aren't counted, often outweigh it.", "Vzz at other sites: In +0.87, Ga −0.57.", "At another element's site that isn't called unsure, a coarser mesh of k-points may change the gradient by up to a quarter, or by 0.04 × 10²¹ V/m² where it is small."]}, "run_times": {"this_property": ["r²SCAN single point with electric field gradients (16 atoms, 972 k-points): 16 s on 16 vCPUs (AMD EPYC).", "r²SCAN single point with electric field gradients (16 atoms, 490 k-points): 55 s on 4 vCPUs (Intel Xeon).", "r²SCAN single point (16 atoms, 1,134 k-points): 61 s on 16 vCPUs (Intel Xeon).", "Together these used 24 vCPU-minutes."]}}